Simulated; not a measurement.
{"formula": "As2Se2S", "space_group": "C2/m", "property": "vacancy", "of": {"defect": "Se vacancy", "charge": 0}, "method": {"name": "r²SCAN+rVV10 supercell, relaxed in a fixed cell", "program": "dft", "known_error": "In 25 pure metals the vacancy's energy was 0.3 eV from the measured one on average and up to 1.1 eV off, and five vacancies other than O's in compounds with a gap were 0.2 to 1.1 eV too low; no alloy or metallic compound was checked, and of magnetic compounds only two oxides, whose O vacancies were 0.3 and 0.9 eV too high."}, "notes": ["Only the neutral defect was calculated, though in a crystal with a gap a charged one may cost less.", "An element's sites are numbered in the order in which the structure lists them."], "caution": "The crystal's structure or ground state is in some doubt; see the notes after the results.", "values": {"formation_energy_with_its_atom_put_in_its_element_eV": null, "element_as": null, "change_of_net_moment_muB": null}, "structure": {"cell": {"a": 13.73, "b": 3.672, "c": 9.455, "beta": 95.85}, "sites": [["As", "4i", 0.1076, 0, 0.4223], ["As", "4i", 0.2938, 0, 0.8689], ["Se", "4i", 0.2672, 0, 0.3302], ["Se", "4i", 0.4758, 0, 0.7204], ["S", "4i", 0.1431, 0, 0.9568]], "relaxed_in": "r²SCAN+rVV10", "starting_structure": "a calculated one, made by putting other elements into a structure from the Materials Project or the Crystallography Open Database and relaxing it with the learned potential PET-OMat"}, "ground_state": {"method": "r²SCAN+rVV10", "program": "dft", "energy_above_hull_meV_per_atom": 36, "magnetic_order": "none"}, "notes_on_the_results": {"notes": ["Its energy isn't settled. Of the 40 atoms over 5.0 Å away, it moves 1 by more than the 0.5 Å that is allowed. The largest such move is As's 0.79 Å, so the supercell may be too small for it, or the crystal unstable. In a supercell of 60 atoms that repeats every 11.0 Å, the calculation gave 0.79 eV for the vacancy on Se1, against trigonal Se (space group P3_121). A lone vacancy's energy in this crystal may be very different, so nothing here counts as a value. A learned potential (PET-OMat) gave DFT its first guess.", "The remaining notes are on the crystal's structure and ground state.", "Another structure of this formula, one from our own calculations in space group P1, whose strongest bonds, judged by their lengths, form layers, lies 34 meV per atom below the crystal.", "At its size, the gap in r²SCAN+rVV10 is typically 20 to 40% too narrow, by our tests, and can be under half the real one."]}, "run_times": {"this_property": ["The learned potential PET-OMat, relaxations of a supercell with a vacancy (59 atoms, 2 defect positions): 53 s on 16 vCPUs (AMD EPYC).", "r²SCAN+rVV10 relaxation in a fixed cell, 4 runs (8 k-points): from 63 s (60 atoms, 8 steps) to 2.4 min (59 atoms, 8 steps) on 16 vCPUs (Intel Xeon), summing to 7.0 min.", "r²SCAN+rVV10 single point, 9 runs (59 atoms): from 24 s (8 k-points) to 2.0 min (30 k-points) on 16 vCPUs (Intel Xeon), summing to 11 min.", "r²SCAN+rVV10 single point, 2 runs (10 atoms): 16 s (48 k-points) and 25 s (180 k-points) on 4 vCPUs (Intel Xeon Platinum 8259CL).", "Together these used 5.2 vCPU-hours.", "Its runs, timed or not, include those on the perfect crystal, but not any shared ones behind its element's energy."]}}